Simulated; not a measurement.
{"formula": "Ni3ZrS3", "space_group": "R-3", "property": "magnetic moments under pressure", "method": {"name": "r²SCAN, from cells of slightly less and more volume with the shape and atoms relaxed, at 0 K", "program": "dft", "known_error": "In our tests of r²SCAN on three strongly magnetic metals, the net moment's fall with pressure was within 12% of the measured one in two of them, but three times too small in YFe₂, and in 29 crystals whose d ln m/d ln V was 1 or more, another meta-GGA found no magnetic order in half, and typically differed by a factor of two in the rest."}, "notes": ["The remaining notes are on the crystal's structure and ground state.", "r²SCAN can give a metal moments that are too large, or that the real one lacks, and can choose the wrong order."], "values": {"log_moment_slope_with_log_volume": 1.19, "hydrostatic_bulk_modulus_GPa": 127}, "structure": {"cell": {"a": 6.303, "c": 18.167}, "sites": [["Ni", "18f", 0.0029, 0.347, 0.3772], ["Zr", "6c", 0, 0, 0.1669], ["S", "18f", 0.0012, 0.3252, 0.5836]], "relaxed_in": "r²SCAN", "starting_structure": "a calculated one from the Alexandria database"}, "ground_state": {"method": "r²SCAN", "program": "dft", "energy_above_hull_meV_per_atom": 72, "magnetic_order": "antiferromagnetic"}, "notes_on_the_results": {"notes": ["With 2% less and more volume (steps of 0.02 in ln V), and the shape and atoms relaxed, in the same magnetic order, the pressure changes by +2.65 and −2.43 GPa, which is a bulk modulus of 127 GPa. Each 1% of volume changes a by 0.34% and c by 0.33%.", "The integral of the spin density's size, which is 0.29 μB per atom, changes by −2.38% when squeezed and by +2.37% when stretched, so d ln m/d ln V is 1.19."]}, "run_times": {"this_property": ["r²SCAN relaxation in a fixed cell, 5 runs (28 atoms, 256 k-points, spin-polarised): from 63 s (1 step) to 1.9 min (3 steps) on 16 vCPUs (Intel Xeon), summing to 7.0 min."]}}